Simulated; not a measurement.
{"formula": "CoPd3Cu", "space_group": "C2/m", "property": "magnetic ground state among collinear orders", "method": {"name": "r²SCAN", "program": "dft", "known_error": "On metals of V to Ni other than oxides and halides in our tests, it told rightly whether a magnet has a net moment or is an antiferromagnet in 82 of 96, made strong magnets' net moments 14% too large on average, and gave moments to 13 of 22 that have no magnetic order. Its competing phases and elements may have used any of our builds. Put on one zero, their energies agreed within 0.13 meV per atom in nine of ten, but about one magnetic run in fifty ended in another state."}, "notes": ["The moments are spins alone, and a site's is that within a sphere whose radius is about 0.4 of its atom's shortest bond.", "A label such as Pd1 counts that element's sites, in the structure's order.", "Moments that are too large can reverse the polarisation's sign, as they do in iron.", "r²SCAN puts the magnetic metals Cr, Fe and Co too low in energy beside many of their compounds, so one that has been made can seem unstable, most of all where that element is among its competing phases.", "In our tests r²SCAN made most magnetic metals' net moments too large, a few by over half. A weak moment can be several times too large, and even a large one may not be real."], "caution": "Some of these results are doubtful; see the notes after them.", "values": {"magnetic_order": "ferromagnetic", "kind_of_order_is_decided_in_this_method": true, "net_moment_μB_per_formula_unit": 2.8, "magnetisation_T": 0.48, "site_moments_μB": {"Co": 2.29, "Pd1": 0.27, "Pd2": 0.15, "Pd3": 0.2}, "spin_polarisation_at_fermi_level_percent": -58, "list_of_orders": [{"order": "parallel spins", "energy_meV_per_magnetic_atom": 0}, {"order": "spins opposed in none of the Co–Co pairs at 2.43 Å, none at 5.45 Å and all at 6.95 Å", "energy_meV_per_magnetic_atom": 8.5}, {"order": "spins opposed in none of the Co–Co pairs at 2.43 Å, all at 5.45 Å and none at 6.95 Å", "energy_meV_per_magnetic_atom": 25}, {"order": "spins opposed in none of the Co–Co pairs at 2.43 Å, all at 5.45 Å and all at 6.95 Å", "energy_meV_per_magnetic_atom": 41}, {"order": "spins opposed in all of the Co–Co pairs at 2.43 Å, all at 5.45 Å and none at 6.95 Å", "energy_meV_per_magnetic_atom": 222}]}, "structure": {"cell": {"a": 16.679, "b": 2.786, "c": 5.964, "beta": 100.58}, "sites": [["Co", "4i", 0.1974, 0, 0.3902], ["Pd", "4i", 0.2087, 0, 0.8199], ["Pd", "4i", 0.3907, 0, 0.938], ["Pd", "4i", 0.4129, 0, 0.4608], ["Cu", "4i", -0.0015, 0, 0.2164]], "relaxed_in": "r²SCAN", "starting_structure": "a calculated one from the Alexandria database"}, "ground_state": {"method": "r²SCAN", "program": "dft", "energy_above_hull_meV_per_atom": 31}, "notes_on_the_results": {"notes": ["By their coarse meshes of k-points, the list's energies can be several meV off.", "The polarisation is averaged over about 0.1 eV, and is negative since it favours the minority spin.", "This is the lowest state found from 14 collinear starts. The list's distances and energies, per Co, are from rougher runs with fewer k-points, on the structure relaxed from parallel spins. With the two compared states relaxed and with the full k-points, the best other state lies 7.2 meV per Co higher. The list leaves out further states, from +82 up."]}}